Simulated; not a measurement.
{"formula": "CaGa4", "space_group": "C2/m", "property": "Seebeck coefficient against doping and temperature", "of": {"carriers": "holes"}, "method": {"name": "Boltzmann equation at a constant relaxation time, on HSE06's bands with spin–orbit coupling, as our own script fitted them to its levels and r²SCAN's", "program": "The DFT code and BoltzTraP2 26.3.1", "known_error": "In our tests on five undoped semimetals at 300 K, it had the wrong sign in two, and missed the measured coefficients by 8 to 79 μV/K, while it gave another, Fe₂VAl, a false gap of about 1 eV. In later tests with the DFT code on ScAs and WSi₂, whose bands overlap by over 1 eV, it had the right signs, and missed their small coefficients by up to 7 μV/K. Our only test on a doped crystal whose bands overlap by over 0.1 eV in r²SCAN was Cu₃SbSe₄, which is really a semiconductor, and there it missed measured coefficients by up to 370 μV/K."}, "notes": ["Each mass is that of one parabolic band with as many holes and the same conductivity or Seebeck coefficient. Those are of the holes alone, and count the undoped crystal's own among them.", "The values without an axis are for grains of all orientations side by side. In so low a symmetry the axes are the conductivity's principal ones, which are found anew at each doping and temperature.", "While one sign of carrier conducts, the coefficient depends on how the relaxation time changes with energy, and not on its length. The second set of values has scattering in proportion to the density of states, which in doped crystals missed measurements by more, nearly always falling short, and sometimes had the wrong sign. Among undoped semimetals it had the measured sign in CoSi, NbP, NbAs, TaAs and ScAs, but on r²SCAN's bands not in Fe₂VAl.", "Doping only moves the Fermi level in the static crystal's bands, which is crude at 10²¹ per cm³. Phonon drag and polarons are left out, and whether the crystal can be so doped or so heated isn't calculated."], "caution": "Some of these results are doubtful; see the notes after them.", "structure": {"cell": {"a": 6.146, "b": 6.092, "c": 6.07, "beta": 119.13}, "sites": [["Ca", "2a", 0, 0, 0], ["Ga", "4h", 0, 0.2313, 0.5], ["Ga", "4i", 0.4049, 0, 0.7689]], "relaxed_in": "r²SCAN", "starting_structure": "a calculated one from the Materials Project"}, "values": {"seebeck_coefficient_microvolt_per_K": null}, "ground_state": {"method": "r²SCAN", "program": "dft", "energy_above_hull_meV_per_atom": 0, "magnetic_order": "none"}, "notes_on_the_results": {"notes": ["The interpolation misses further points by about 38 meV and puts a band edge 51 meV beyond every calculated level, which is more than our check allows. So the figures are only a guide, and aren't counted as this crystal's values.", "The bands are r²SCAN's, corrected by a fit to HSE06's own levels at 102 k-points. Near the edges the fit misses a point that is left out of it by about 29 meV, on average.", "The bands have an overlap of 1.19 eV, against an overlap of 1.18 eV in r²SCAN with spin–orbit coupling. A narrow gap or an overlap can change much with the method, and these results with it.", "Within 0.3 eV of their top, the valence bands have maxima at a point near k = (0, 0.19, 0.5) (2 valleys), at a point near k = (0.21, 0, −0.58) (2 valleys, 0.02 eV lower) and at a point near k = (0.03, 0.01, −0.29) (2 valleys, 0.17 eV lower). Here k is in the reciprocal axes of the conventional cell. Valleys with a barrier of under 15 meV between them count as one.", "BoltzTraP2 interpolated the bands from 647 k-points that symmetry leaves distinct, and misses further points in and around the overlap by about 38 meV.", "If the real crystal has a gap, even HSE06 may leave it too narrow or closed, since the structure was relaxed without one, which can move the bonds that set it.", "The undoped crystal's own electrons and holes change the coefficient by 10 μV/K or more up to 10²¹ per cm³ at 300 K, up to 10²¹ at 600 K and up to 10²¹ at 900 K, and the second set's often at heavier doping and lower temperature too. Those values, of which some even have their sign reversed, hang on the overlap, and on giving electrons and holes the same relaxation time.", "The undoped values hang on the overlap, and the coefficient above all on the assumption that electrons and holes have the same relaxation time. At 900 K the two sets disagree even in its sign, so the bands alone don't settle it.", "The highest power factor is sought among the dopings of 10¹⁷ to 10²¹ per cm³ that give the coefficient the carriers' own sign, and leave the Fermi level within 0.5 eV of the overlap. At 300, 600 and 900 K it is still rising at one of those limits. At 300, 600 and 900 K its coefficient is under 100 μV/K in size, so the carriers' own conduction of heat would leave a poor thermoelectric."]}, "run_times": {"this_property": ["r²SCAN+SOC single point with band energies, 8 runs (5 atoms, 512 k-points): from 12 s (bands at 4 k-points) to 25 s (bands at 133 k-points) on 16 vCPUs (AMD EPYC), summing to 2.5 min.", "Gaussian-process model of a hybrid's correction to the bands, 5 runs: 1 to 2 s each on 4 vCPUs (Intel Xeon), summing to 7 s.", "HSE06+SOC single point with band energies, 4 runs (5 atoms, 72 k-points, light settings): from 4.2 min (bands at 18 k-points) to 6.5 min (bands at 23 k-points) on 16 vCPUs (AMD EPYC), summing to 21 min.", "BoltzTraP2, band interpolation and Boltzmann transport (5 atoms, 7 bands, 647 irreducible k-points): 11 s on 4 vCPUs (AMD EPYC).", "BoltzTraP2, band interpolation and search for valleys (5 atoms, 7 bands, 647 irreducible k-points): 8 s on 4 vCPUs (Intel Xeon).", "Together these used 6.4 vCPU-hours."]}}